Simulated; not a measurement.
{"formula": "Ag2CuAsS4", "space_group": "I-4", "property": "effective masses", "method": {"name": "r²SCAN without spin–orbit coupling or phonons, as the bare bands' conductivity masses, averaged over each edge's carriers at 300 K", "program": "The DFT code and BoltzTraP2 26.3.1"}, "notes": ["A carrier's mass is the harmonic mean over directions.", "The distance to the next band is the least at one k-point, among the states within 0.1 eV of the edge.", "A density-of-states mass gives the effective density of states at 300 K, and can lie under the conductivity mass where a band isn't parabolic.", "The remaining notes are on the crystal's structure and ground state.", "r²SCAN puts Cu's and Ag's filled d levels too high, so such a compound's gap is typically 0.6 to 1.1 eV too narrow, and can close."], "caution": "Some of these results are doubtful; see the notes after them.", "values": {"electron_mass_mₑ": 0.16, "electron_masses_by_direction_mₑ": {"in the ab plane": 0.16, "along c": 0.15}, "electron_density_of_states_mass_mₑ": 0.14, "effective_density_of_conduction_states_at_300_K_per_cm3": 1.3e+18, "conduction_bottom_at": "Γ", "distance_to_the_next_conduction_band_eV": 1.59, "hole_mass_mₑ": 0.94, "hole_masses_by_direction_mₑ": {"in the ab plane": 0.93, "along c": 0.96}, "hole_density_of_states_mass_mₑ": 3.5, "effective_density_of_valence_states_at_300_K_per_cm3": 1.7e+20, "valence_top_at": "Γ", "distance_to_the_next_valence_band_eV": 0.0}, "structure": {"cell": {"a": 5.698, "c": 10.337}, "sites": [["Ag", "2a", 0, 0, 0], ["Ag", "2c", 0, 0.5, 0.25], ["Cu", "2b", 0, 0, 0.5], ["As", "2d", 0, 0.5, 0.75], ["S", "8g", 0.2044, 0.2574, 0.6251]], "relaxed_in": "r²SCAN", "starting_structure": "a calculated one from the Alexandria database"}, "ground_state": {"method": "r²SCAN", "program": "dft", "energy_above_hull_meV_per_atom": 13, "magnetic_order": "none"}, "notes_on_the_results": {"notes": ["The gap of these bands, 0.60 eV, is well under HSE06's with spin–orbit coupling, 1.30, so a light band's mass is probably too light."], "on_the_method": {"known_error": "These bands' gap is far from HSE06's, which our tests don't cover, and a light band's mass can then be off by a factor of two or more."}}, "run_times": {"this_property": ["r²SCAN single point with band energies, 2 runs (8 atoms, 128 k-points): 5 s (bands at 1 k-point) and 20 s (bands at 48 k-points) on 4 vCPUs.", "r²SCAN single point with band energies, 5 runs (8 atoms, 128 k-points): from 9 s to 15 s (both of those: bands at 263 k-points) on 16 vCPUs (AMD EPYC), summing to 66 s.", "BoltzTraP2, band interpolation and Boltzmann transport (8 atoms, 4 bands, 827 irreducible k-points): 22 s on 4 vCPUs (Intel Xeon).", "Together these used 21 vCPU-minutes."]}}